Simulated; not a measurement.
{"formula": "MnCuAuZn", "space_group": "F-43m", "property": "relaxed structure and formation energy", "method": {"name": "r²SCAN", "program": "our DFT code", "known_error": "On magnetic metals in our tests, it missed measured formation enthalpies by 0.08 eV per atom and volumes by 2% on average. Its competing phases and elements may have used any of our builds. Put on one zero, their energies agreed within 0.13 meV per atom in nine of ten, but about one magnetic run in fifty ended in another state."}, "notes": ["A learned potential took the relaxation's first steps, and DFT finished it. No distortion of lower symmetry was looked for, except any that an order of spins or orbitals brings, so the crystal may be unstable against one.", "The values with spin–orbit coupling rest on a further run, with no atom moved and the spins started along c. All the others leave it out. In our tests on six compounds, our DFT code and VASP differed by 0.01 eV per atom on average in the coupling's effect on the formation energy.", "The hull is built from a list of measured and predicted phases of these elements, in the same method. Most of those were relaxed by a learned potential and then loosely by DFT, which in a few left the potential's cell as it was.", "In our tests the cohesive energies of 22 transition metals missed by 0.4 eV per atom on average, and a compound carries its elements' errors in proportion.", "The states at the Fermi level are averaged over about 0.1 eV.", "Our list of phases has no other structure of this formula, so none was compared.", "r²SCAN can give a metal moments that are too large, or that the real one lacks, and can choose the wrong order."], "values": {"formation_energy_eV_per_atom": -0.153, "energy_above_hull_meV_per_atom": 74, "cohesive_energy_eV_per_atom": 3.16, "band_gap_eV": 0.0, "states_at_fermi_level_per_eV_per_atom": 0.35, "unenhanced_sommerfeld_coefficient_mJ_per_K2_per_mol_of_atoms": 0.84, "density_g_per_cm3": 11.06, "volume_Å3_per_atom": 14.29, "magnetic_order": "ferromagnetic", "kind_of_order_is_decided_in_this_method": true, "net_moment_μB_per_formula_unit": 4.04, "formation_energy_with_spin_orbit_eV_per_atom": -0.169, "band_gap_with_spin_orbit_eV": 0.0, "states_at_fermi_level_with_spin_orbit_per_eV_per_atom": 0.35, "dimensions_of_bonding": 3, "is_polar": false, "nearest_neighbours_Å": {"Cu–Au": 2.65, "Mn–Cu": 2.65, "Mn–Zn": 2.65}, "neighbours": {"Mn": "4 Cu at 2.65 Å, 4 Zn at 2.65 Å and 6 Au at 3.06 Å", "Cu": "4 Au at 2.65 Å, 4 Mn at 2.65 Å and 6 Zn at 3.06 Å", "Au": "4 Cu at 2.65 Å, 4 Zn at 2.65 Å and 6 Mn at 3.06 Å", "Zn": "4 Mn at 2.65 Å, 4 Au at 2.65 Å and 6 Cu at 3.06 Å"}, "lowest_mixture_of_other_formulas": [{"formula": "MnAu", "space_group": "P4/mmm", "share_of_atoms": 0.5, "formation_energy_eV_per_atom": -0.345, "structure_is_from": "the Materials Project"}, {"formula": "Cu5Zn8", "space_group": "I-43m", "share_of_atoms": 0.342, "formation_energy_eV_per_atom": -0.126, "structure_is_from": "the Materials Project"}, {"formula": "Cu3Zn", "space_group": "Pm-3m", "share_of_atoms": 0.158, "formation_energy_eV_per_atom": -0.076, "structure_is_by_analogy": true}], "energy_above_that_mixture_meV_per_atom": 74}, "structure": {"cell": {"a": 6.115}, "sites": [["Mn", "4a", 0, 0, 0], ["Cu", "4c", 0.25, 0.25, 0.25], ["Au", "4b", 0.5, 0.5, 0.5], ["Zn", "4d", 0.75, 0.75, 0.75]], "relaxed_in": "r²SCAN", "before_relaxation": {"source": "a calculated one from the Open Quantum Materials Database", "space_group": "F-43m", "cell": {"a": 6.142}, "sites": [["Mn", "4a", 0, 0, 0], ["Cu", "4c", 0.25, 0.25, 0.25], ["Au", "4b", 0.5, 0.5, 0.5], ["Zn", "4d", 0.75, 0.75, 0.75]]}}, "notes_on_the_results": {"notes": ["The formation energy is relative to antiferromagnetic δ-Mn (lower in r²SCAN than its usual form), fcc Cu, fcc Au and hcp Zn."]}, "run_times": {"relaxation_and_ground_state": ["The learned potential PET-OMat, first guess at the structure, which DFT may not use (4 atoms): 5 s on 4 vCPUs (AMD EPYC).", "Our DFT code, r²SCAN single point, 6 runs (spin-polarised): from 9 s (4 atoms, 6×6×6 k-mesh) to 65 s (16 atoms, 128 k-points, light settings) on 4 vCPUs (Intel Xeon), summing to 2.9 min.", "Our DFT code, r²SCAN single point, 2 runs (spin-polarised): 20 s (8 atoms, 864 k-points) and 38 s (16 atoms, 432 k-points) on 16 vCPUs (Intel Xeon).", "Our DFT code, r²SCAN relaxation (4 atoms, 9×9×9 k-mesh, spin-polarised, 4 steps): 19 s on 4 vCPUs (Intel Xeon).", "Our DFT code, r²SCAN relaxation, 3 runs (spin-polarised): from 11 s (4 atoms, 15×15×15 k-mesh, 4 steps) to 36 s (16 atoms, 196 k-points, 4 steps) on 16 vCPUs (Intel Xeon), summing to 64 s.", "Our DFT code, r²SCAN single point with band energies (4 atoms, 15×15×15 k-mesh, bands at 132 k-points, spin-polarised): 41 s on 4 vCPUs (Intel Xeon).", "Our DFT code, r²SCAN single point with density of states (4 atoms, 13×13×13 k-mesh, spin-polarised): 29 s on 4 vCPUs (Intel Xeon).", "Our DFT code, r²SCAN+SOC single point with density of states (4 atoms, 13×13×13 k-mesh): 20 s on 16 vCPUs (AMD EPYC).", "Together these used 56 vCPU-minutes."]}}